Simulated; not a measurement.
{"material": "amorphous Si₀.₈Sc₀.₂O₁.₉ on 4H-SiC", "family": "amorphous insulators on GaN and silicon carbide", "design": {"channel": "4H-SiC", "host": "Si", "guest": "Sc", "share": 0.2, "nitrogen": 0}, "what": "one periodic stack of amorphous Si₀.₈Sc₀.₂O₁.₉ and 4H-SiC(0001), with two interfaces", "formula": "Sc8C120H24O88Si152", "method": "Quenched from the melt with the learned potential PET-MAD, and partly relaxed in r²SCAN with the channel's inner planes held. The barriers use this stack's line-up, HSE06 edges for the channel, and dielectric-dependent PBE0 edges for the vibrating glass. The channel is two mirrored halves, whose backs are capped with hydrogen and face each other across a gap.", "check_against_measurements": {"summary": "Barriers for holes were compared with 18 photoemission values from three groups, mostly of simple oxides on GaN. A change of insulator within one group's values was 0.63 eV off, against 1.03 eV for predicting no change, but among the metal oxides alone it was hardly better than predicting no change. Barriers for electrons failed the same check (1.6 eV off, no better than no change), and oxynitrides, the interface's own dipole and the other properties are unchecked.", "properties": {"barrier for holes": {"bar": "missed, with an error in a change of 0.63 eV, where 0.5 was allowed and predicting no change gives 1.03", "least_change_taken_as_resolved": "0.65 eV"}}, "failed": {"barrier for electrons": "an error in a change of 1.63 eV, against a bar of 0.50 and 1.60 for predicting no change"}}, "known_limit": "Against 12 measured cases on GaN and SiC, ten of this method's conduction edges were within about 0.8 eV, as often high as low. MgO's was about 3 eV too low, and that of an oxide of Al and Ti 1.5 eV too high. So a change in the barrier for electrons between insulators was no better than predicting none.", "caveats": ["By our own rule, a cell is partly crystallised if its cations' strongest Bragg peak is over half a perfect crystal's. Glassy ones have 0.15 to 0.4 of it, and some lie between.", "The hybrid's gaps of these glasses can miss those of real films by about 2 eV either way. Silica's is 9.9 eV against a measured 8.9 (Afanas'ev and Stesmans, 2000), and MgO's barriers on GaN are 2.3 eV for holes and 0.1 for electrons, against a measured 1.2 and 2.8 (Supardan and colleagues, 2019)."], "against_photoemission": "This very pair wasn't compared. In the check's SiO₂ on 4H-SiC, the insulator's conduction edge over the channel's valence edge is 0.13 eV above one group's measured value, and the barrier for holes is 0.88 eV above one group's measured value. This design may miss by another amount.", "quench_ps": 13.8, "partly_crystallised": false, "strongest_bragg_peak_of_the_cations": 0.227, "barriers_ev": {"electrons": 2.915, "holes": 3.001}, "r2scan_gap_at_one_k_point_ev": 2.437, "largest_force_left_ev_angstrom": 0.045, "structure_from_learned_potential": {"lattice_angstrom": [[9.228, 5.328, 0.0], [-9.228, 5.328, 0.0], [0.0, 0.0, 47.73]], "sites_fractional": [["Si", 0.0059, 0.5098, 0.5754], ["Si", 0.168, 0.8383, 0.572], ["Si", 0.0016, 0.0039, 0.5721], ["Si", 0.1701, 0.3362, 0.5736], ["Si", 0.331, 0.6728, 0.5751], ["Si", 0.3362, 0.1712, 0.574], ["Si", 0.507, 0.5108, 0.5739], ["Si", 0.6692, 0.8369, 0.5719], ["Si", 0.5071, 0.0007, 0.5757], ["Si", 0.6605, 0.332, 0.576], ["Si", 0.8333, 0.673, 0.5739], ["Si", 0.8408, 0.1732, 0.5736], ["C", 0.167, 0.6703, 0.5599], ["C", 0.3396, 0.0046, 0.5617], ["C", 0.1702, 0.1701, 0.5601], ["C", 0.3355, 0.5058, 0.5626], ["C", 0.4995, 0.834, 0.561], ["C", 0.5016, 0.3393, 0.5612], ["C", 0.67, 0.6713, 0.5588], ["C", 0.8351, 0.0055, 0.5598], ["C", 0.6705, 0.1707, 0.5623], ["C", 0.8328, 0.5012, 0.5637], ["C", 0.0004, 0.8367, 0.5604], ["C", 0.0048, 0.3421, 0.5612], ["Si", 0.1665, 0.6666, 0.521], ["Si", 0.335, 0.0009, 0.5217], ["Si", 0.1676, 0.1673, 0.521], ["Si", 0.3337, 0.5012, 0.5219], ["Si", 0.4992, 0.8332, 0.5214], ["Si", 0.5005, 0.3345, 0.5215], ["Si", 0.6672, 0.6671, 0.5205], ["Si", 0.8335, 0.001, 0.5208], ["Si", 0.6671, 0.1672, 0.5219], ["Si", 0.8328, 0.4997, 0.5223], ["Si", 0.9996, 0.8337, 0.521], ["Si", 0.0008, 0.3354, 0.5215], ["C", 0.1667, 0.5, 0.5083], ["C", 0.3333, 0.8333, 0.5083], ["C", 0.1667, 1.0, 0.5083], ["C", 0.3333, 0.3333, 0.5083], ["C", 0.5, 0.6667, 0.5083], ["C", 0.5, 0.1667, 0.5083], ["C", 0.6667, 0.5, 0.5083], ["C", 0.8333, 0.8333, 0.5083], ["C", 0.6667, 1.0, 0.5083], ["C", 0.8333, 0.3333, 0.5083], ["C", 0.0, 0.6667, 0.5083], ["C", 0.0, 0.1667, 0.5083], ["Si", 0.1667, 0.5, 0.4686], ["Si", 0.3333, 0.8333, 0.4686], ["Si", 0.1667, 1.0, 0.4686], ["Si", 0.3333, 0.3333, 0.4686], ["Si", 0.5, 0.6667, 0.4686], ["Si", 0.5, 0.1667, 0.4686], ["Si", 0.6667, 0.5, 0.4686], ["Si", 0.8333, 0.8333, 0.4686], ["Si", 0.6667, 1.0, 0.4686], ["Si", 0.8333, 0.3333, 0.4686], ["Si", 0.0, 0.6667, 0.4686], ["Si", 0.0, 0.1667, 0.4686], ["C", 0.1667, 0.6667, 0.4554], ["C", 0.3333, 0.0, 0.4554], ["C", 0.1667, 0.1667, 0.4554], ["C", 0.3333, 0.5, 0.4554], ["C", 0.5, 0.8333, 0.4554], ["C", 0.5, 0.3333, 0.4554], ["C", 0.6667, 0.6667, 0.4554], ["C", 0.8333, 0.0, 0.4554], ["C", 0.6667, 0.1667, 0.4554], ["C", 0.8333, 0.5, 0.4554], ["C", 0.0, 0.8333, 0.4554], ["C", 0.0, 0.3333, 0.4554], ["Si", 0.1667, 0.6667, 0.4159], ["Si", 0.3333, 0.0, 0.4159], ["Si", 0.1667, 0.1667, 0.4159], ["Si", 0.3333, 0.5, 0.4159], ["Si", 0.5, 0.8333, 0.4159], ["Si", 0.5, 0.3333, 0.4159], ["Si", 0.6667, 0.6667, 0.4159], ["Si", 0.8333, 0.0, 0.4159], ["Si", 0.6667, 0.1667, 0.4159], ["Si", 0.8333, 0.5, 0.4159], ["Si", 0.0, 0.8333, 0.4159], ["Si", 0.0, 0.3333, 0.4159], ["C", 1.0, 0.5, 0.4028], ["C", 0.1667, 0.8333, 0.4028], ["C", 0.0, 0.0, 0.4028], ["C", 0.1667, 0.3333, 0.4028], ["C", 0.3333, 0.6667, 0.4028], ["C", 0.3333, 0.1667, 0.4028], ["C", 0.5, 0.5, 0.4028], ["C", 0.6667, 0.8333, 0.4028], ["C", 0.5, 1.0, 0.4028], ["C", 0.6667, 0.3333, 0.4028], ["C", 0.8333, 0.6667, 0.4028], ["C", 0.8333, 0.1667, 0.4028], ["Si", 1.0, 0.5, 0.3631], ["Si", 0.1667, 0.8333, 0.3631], ["Si", 0.0, 0.0, 0.3631], ["Si", 0.1667, 0.3333, 0.3631], ["Si", 0.3333, 0.6667, 0.3631], ["Si", 0.3333, 0.1667, 0.3631], ["Si", 0.5, 0.5, 0.3631], ["Si", 0.6667, 0.8333, 0.3631], ["Si", 0.5, 1.0, 0.3631], ["Si", 0.6667, 0.3333, 0.3631], ["Si", 0.8333, 0.6667, 0.3631], ["Si", 0.8333, 0.1667, 0.3631], ["C", 0.1667, 0.6667, 0.3499], ["C", 0.3333, 0.0, 0.3499], ["C", 0.1667, 0.1667, 0.3499], ["C", 0.3333, 0.5, 0.3499], ["C", 0.5, 0.8333, 0.3499], ["C", 0.5, 0.3333, 0.3499], ["C", 0.6667, 0.6667, 0.3499], ["C", 0.8333, 0.0, 0.3499], ["C", 0.6667, 0.1667, 0.3499], ["C", 0.8333, 0.5, 0.3499], ["C", 0.0, 0.8333, 0.3499], ["C", 0.0, 0.3333, 0.3499], ["H", 0.1667, 0.6667, 0.3275], ["H", 0.3333, 0.0, 0.3275], ["H", 0.1667, 0.1667, 0.3275], ["H", 0.3333, 0.5, 0.3275], ["H", 0.5, 0.8333, 0.3275], ["H", 0.5, 0.3333, 0.3275], ["H", 0.6667, 0.6667, 0.3275], ["H", 0.8333, 0.0, 0.3275], ["H", 0.6667, 0.1667, 0.3275], ["H", 0.8333, 0.5, 0.3275], ["H", 0.0, 0.8333, 0.3275], ["H", 0.0, 0.3333, 0.3275], ["Si", 0.9975, 0.4977, 0.9993], ["Si", 0.1677, 0.8325, 0.0011], ["Si", 0.0004, 0.0068, 0.998], ["Si", 0.1652, 0.336, 0.9979], ["Si", 0.3255, 0.6611, 0.9985], ["Si", 0.3307, 0.1645, 0.9996], ["Si", 0.4981, 0.5005, 0.0], ["Si", 0.6619, 0.8261, 0.9984], ["Si", 0.4961, 1.0, 0.0024], ["Si", 0.6653, 0.3355, 0.0013], ["Si", 0.8372, 0.669, 0.0002], ["Si", 0.8285, 0.1651, 0.0016], ["C", 0.1628, 0.665, 0.0136], ["C", 0.3319, 0.0004, 0.0144], ["C", 0.1665, 0.1687, 0.012], ["C", 0.332, 0.4993, 0.0131], ["C", 0.4975, 0.8318, 0.0116], ["C", 0.4968, 0.3325, 0.0125], ["C", 0.6673, 0.6658, 0.0131], ["C", 0.8294, 0.9962, 0.0118], ["C", 0.6627, 0.1667, 0.0146], ["C", 0.8321, 0.5004, 0.0132], ["C", 0.0019, 0.8388, 0.0122], ["C", 0.997, 0.3307, 0.0132], ["Si", 0.166, 0.6659, 0.0527], ["Si", 0.3331, 0.0001, 0.0534], ["Si", 0.1666, 0.1672, 0.0521], ["Si", 0.3327, 0.4996, 0.0523], ["Si", 0.4995, 0.8326, 0.0523], ["Si", 0.4989, 0.3332, 0.0526], ["Si", 0.6668, 0.6667, 0.0526], ["Si", 0.8328, 0.9988, 0.0522], ["Si", 0.666, 0.1668, 0.0536], ["Si", 0.8334, 0.5002, 0.0528], ["Si", 0.0004, 0.8348, 0.0524], ["Si", 0.0001, 0.3333, 0.0525], ["C", 0.1667, 0.5, 0.0658], ["C", 0.3333, 0.8333, 0.0658], ["C", 0.1667, 1.0, 0.0658], ["C", 0.3333, 0.3333, 0.0658], ["C", 0.5, 0.6667, 0.0658], ["C", 0.5, 0.1667, 0.0658], ["C", 0.6667, 0.5, 0.0658], ["C", 0.8333, 0.8333, 0.0658], ["C", 0.6667, 1.0, 0.0658], ["C", 0.8333, 0.3333, 0.0658], ["C", 0.0, 0.6667, 0.0658], ["C", 0.0, 0.1667, 0.0658], ["Si", 0.1667, 0.5, 0.1055], ["Si", 0.3333, 0.8333, 0.1055], ["Si", 0.1667, 1.0, 0.1055], ["Si", 0.3333, 0.3333, 0.1055], ["Si", 0.5, 0.6667, 0.1055], ["Si", 0.5, 0.1667, 0.1055], ["Si", 0.6667, 0.5, 0.1055], ["Si", 0.8333, 0.8333, 0.1055], ["Si", 0.6667, 1.0, 0.1055], ["Si", 0.8333, 0.3333, 0.1055], ["Si", 0.0, 0.6667, 0.1055], ["Si", 0.0, 0.1667, 0.1055], ["C", 0.1667, 0.6667, 0.1187], ["C", 0.3333, 0.0, 0.1187], ["C", 0.1667, 0.1667, 0.1187], ["C", 0.3333, 0.5, 0.1187], ["C", 0.5, 0.8333, 0.1187], ["C", 0.5, 0.3333, 0.1187], ["C", 0.6667, 0.6667, 0.1187], ["C", 0.8333, 0.0, 0.1187], ["C", 0.6667, 0.1667, 0.1187], ["C", 0.8333, 0.5, 0.1187], ["C", 0.0, 0.8333, 0.1187], ["C", 0.0, 0.3333, 0.1187], ["Si", 0.1667, 0.6667, 0.1583], ["Si", 0.3333, 0.0, 0.1583], ["Si", 0.1667, 0.1667, 0.1583], ["Si", 0.3333, 0.5, 0.1583], ["Si", 0.5, 0.8333, 0.1583], ["Si", 0.5, 0.3333, 0.1583], ["Si", 0.6667, 0.6667, 0.1583], ["Si", 0.8333, 0.0, 0.1583], ["Si", 0.6667, 0.1667, 0.1583], ["Si", 0.8333, 0.5, 0.1583], ["Si", 0.0, 0.8333, 0.1583], ["Si", 0.0, 0.3333, 0.1583], ["C", 1.0, 0.5, 0.1713], ["C", 0.1667, 0.8333, 0.1713], ["C", 0.0, 0.0, 0.1713], ["C", 0.1667, 0.3333, 0.1713], ["C", 0.3333, 0.6667, 0.1713], ["C", 0.3333, 0.1667, 0.1713], ["C", 0.5, 0.5, 0.1713], ["C", 0.6667, 0.8333, 0.1713], ["C", 0.5, 1.0, 0.1713], ["C", 0.6667, 0.3333, 0.1713], ["C", 0.8333, 0.6667, 0.1713], ["C", 0.8333, 0.1667, 0.1713], ["Si", 1.0, 0.5, 0.211], ["Si", 0.1667, 0.8333, 0.211], ["Si", 0.0, 0.0, 0.211], ["Si", 0.1667, 0.3333, 0.211], ["Si", 0.3333, 0.6667, 0.211], ["Si", 0.3333, 0.1667, 0.211], ["Si", 0.5, 0.5, 0.211], ["Si", 0.6667, 0.8333, 0.211], ["Si", 0.5, 1.0, 0.211], ["Si", 0.6667, 0.3333, 0.211], ["Si", 0.8333, 0.6667, 0.211], ["Si", 0.8333, 0.1667, 0.211], ["C", 0.1667, 0.6667, 0.2242], ["C", 0.3333, 0.0, 0.2242], ["C", 0.1667, 0.1667, 0.2242], ["C", 0.3333, 0.5, 0.2242], ["C", 0.5, 0.8333, 0.2242], ["C", 0.5, 0.3333, 0.2242], ["C", 0.6667, 0.6667, 0.2242], ["C", 0.8333, 0.0, 0.2242], ["C", 0.6667, 0.1667, 0.2242], ["C", 0.8333, 0.5, 0.2242], ["C", 0.0, 0.8333, 0.2242], ["C", 0.0, 0.3333, 0.2242], ["H", 0.1667, 0.6667, 0.2466], ["H", 0.3333, 0.0, 0.2466], ["H", 0.1667, 0.1667, 0.2466], ["H", 0.3333, 0.5, 0.2466], ["H", 0.5, 0.8333, 0.2466], ["H", 0.5, 0.3333, 0.2466], ["H", 0.6667, 0.6667, 0.2466], ["H", 0.8333, 0.0, 0.2466], ["H", 0.6667, 0.1667, 0.2466], ["H", 0.8333, 0.5, 0.2466], ["H", 0.0, 0.8333, 0.2466], ["H", 0.0, 0.3333, 0.2466], ["Si", 0.6777, 0.6894, 0.6207], ["O", 0.9539, 0.5233, 0.7576], ["Si", 0.3189, 0.996, 0.9507], ["O", 0.6385, 0.5086, 0.7515], ["O", 0.5217, 0.865, 0.6577], ["O", 0.1818, 0.4963, 0.7692], ["O", 0.7975, 0.8021, 0.7962], ["O", 0.1117, 0.1442, 0.9101], ["O", 0.4591, 0.629, 0.9221], ["O", 0.9975, 0.3532, 0.9066], ["O", 0.7015, 0.6469, 0.9243], ["O", 0.0161, 0.1527, 0.6525], ["Sc", 0.1334, 0.7695, 0.9001], ["O", 0.1172, 0.669, 0.8596], ["O", 0.46, 0.0983, 0.6488], ["Si", 0.9303, 0.2841, 0.8774], ["Si", 0.1402, 0.8468, 0.6778], ["Sc", 0.2868, 0.7326, 0.8359], ["O", 0.4109, 0.5719, 0.6663], ["Si", 0.5792, 0.6463, 0.9446], ["O", 0.1584, 0.8248, 0.6058], ["O", 0.9548, 0.9882, 0.7524], ["O", 0.2652, 0.3988, 0.8809], ["O", 0.485, 0.2697, 0.7792], ["O", 0.6757, 0.7228, 0.6531], ["Sc", 0.6616, 0.6623, 0.8311], ["O", 0.6314, 0.3067, 0.6105], ["Si", 0.1717, 0.7, 0.623], ["O", 0.1238, 0.6588, 0.8029], ["O", 0.6626, 0.3171, 0.9666], ["O", 0.1148, 0.2305, 0.7923], ["O", 0.9312, 0.3383, 0.7933], ["Si", 0.216, 0.006, 0.8498], ["Si", 0.6157, 0.8792, 0.7277], ["O", 0.1954, 0.853, 0.967], ["O", 0.3286, 0.9558, 0.8434], ["Si", 0.8299, 0.3813, 0.7746], ["O", 0.7788, 0.4916, 0.6529], ["O", 0.7906, 0.1524, 0.9678], ["O", 0.55, 0.5237, 0.8028], ["Si", 0.8776, 0.5457, 0.6812], ["O", 0.7743, 0.4923, 0.7085], ["O", 0.0809, 0.9478, 0.8247], ["O", 0.5252, 0.2605, 0.724], ["Si", 0.8675, 0.6987, 0.9328], ["O", 0.7612, 0.1192, 0.8773], ["O", 0.9775, 0.7214, 0.6847], ["Si", 0.1215, 0.6101, 0.7701], ["O", 0.0134, 0.1994, 0.8629], ["O", 0.5513, 0.8974, 0.9065], ["O", 0.7194, 0.1478, 0.6518], ["Si", 0.4128, 0.4216, 0.6739], ["O", 0.1588, 0.3434, 0.9644], ["Sc", 0.9593, 0.5435, 0.8331], ["O", 0.6475, 0.7964, 0.9639], ["O", 0.0023, 0.0323, 0.9639], ["Si", 0.9325, 0.0942, 0.7317], ["O", 0.2468, 0.8959, 0.7047], ["Si", 0.6627, 0.1755, 0.9554], ["Si", 0.3291, 0.8863, 0.7324], ["Si", 0.9523, 0.8376, 0.8481], ["O", 0.2973, 0.9687, 0.9183], ["O", 0.2862, 0.5435, 0.8317], ["O", 0.5108, 0.509, 0.9658], ["O", 0.3292, 0.1404, 0.9651], ["Si", 0.0644, 0.3273, 0.7759], ["O", 0.1546, 0.3126, 0.6078], ["Si", 0.6023, 0.4424, 0.7832], ["O", 0.611, 0.833, 0.7608], ["O", 0.6087, 0.7716, 0.7027], ["O", 0.0266, 0.5378, 0.6111], ["O", 0.2478, 0.163, 0.8606], ["Si", 0.4791, 0.237, 0.631], ["O", 0.9653, 0.8691, 0.923], ["Si", 0.1115, 0.1282, 0.6766], ["O", 0.4699, 0.8837, 0.7214], ["Si", 0.55, 0.7376, 0.6707], ["O", 0.0805, 0.8931, 0.8719], ["O", 0.6753, 0.8272, 0.6057], ["O", 0.3054, 0.6828, 0.6093], ["O", 0.5288, 0.9922, 0.6091], ["O", 0.8308, 0.8833, 0.8532], ["O", 0.5346, 0.5436, 0.6076], ["Sc", 0.1376, 0.4877, 0.9409], ["O", 0.7627, 0.032, 0.7239], ["Sc", 0.998, 0.0192, 0.791], ["O", 0.5939, 0.8328, 0.8197], ["O", 0.6966, 0.241, 0.7593], ["Sc", 0.8471, 0.3564, 0.6434], ["O", 0.2535, 0.6878, 0.9147], ["O", 0.2554, 0.2845, 0.6801], ["O", 0.7543, 0.4471, 0.7959], ["Si", 0.5625, 0.0223, 0.6434], ["O", 0.5169, 0.4722, 0.7008], ["O", 0.9964, 0.4936, 0.9659], ["Si", 0.3657, 0.5329, 0.8595], ["O", 0.8182, 0.6849, 0.6079], ["O", 0.8314, 0.0216, 0.9211], ["Sc", 0.7642, 0.0145, 0.8402], ["Si", 0.9811, 0.0249, 0.9301], ["O", 0.876, 0.1842, 0.6078], ["O", 0.3473, 0.1795, 0.608], ["Si", 0.5233, 0.1912, 0.7542], ["Si", 0.4157, 0.7329, 0.9057], ["O", 0.1916, 0.7634, 0.6542], ["O", 0.863, 0.6681, 0.841], ["O", 0.0024, 0.0212, 0.606], ["O", 0.9935, 0.2538, 0.7455], ["O", 0.4949, 0.0279, 0.9652], ["Si", 0.7045, 0.0435, 0.9084], ["O", 0.9479, 0.6294, 0.9163], ["O", 0.0164, 0.0959, 0.7038], ["O", 0.4763, 0.3596, 0.6498], ["O", 0.3098, 0.647, 0.9656], ["O", 0.2195, 0.7469, 0.7505], ["Si", 0.6937, 0.8695, 0.7905], ["Si", 0.6161, 0.4367, 0.7206], ["O", 0.5227, 0.5503, 0.8591], ["O", 0.6698, 0.1615, 0.9224], ["O", 0.1389, 0.9945, 0.668], ["O", 0.966, 0.4592, 0.6758], ["O", 0.8949, 0.3651, 0.8534], ["Si", 0.0126, 0.1652, 0.6198], ["Si", 0.1613, 0.2251, 0.8797], ["O", 0.3953, 0.0248, 0.7536], ["O", 0.8112, 0.0422, 0.7992], ["O", 0.3991, 0.6963, 0.8722], ["O", 0.8565, 0.678, 0.9665]]}, "structure_after_r2scan": {"lattice_angstrom": [[9.228, 5.328, 0.0], [-9.228, 5.328, 0.0], [0.0, 0.0, 47.73]], "sites_fractional": [["Si", 0.0058, 0.507, 0.5752], ["Si", 0.1682, 0.836, 0.5724], ["Si", 0.0019, 0.0014, 0.5721], ["Si", 0.1703, 0.3339, 0.5737], ["Si", 0.3315, 0.6704, 0.575], ["Si", 0.3362, 0.1687, 0.5742], ["Si", 0.5066, 0.5079, 0.5739], ["Si", 0.6693, 0.8349, 0.5721], ["Si", 0.5072, 0.9982, 0.5757], ["Si", 0.6607, 0.3292, 0.5759], ["Si", 0.8337, 0.6706, 0.574], ["Si", 0.8412, 0.1705, 0.5738], ["C", 0.1674, 0.6686, 0.5599], ["C", 0.3394, 0.0024, 0.5619], ["C", 0.1705, 0.168, 0.5602], ["C", 0.3355, 0.5035, 0.5626], ["C", 0.5001, 0.8322, 0.561], ["C", 0.5015, 0.3369, 0.5614], ["C", 0.6701, 0.6693, 0.559], ["C", 0.8352, 0.0031, 0.56], ["C", 0.6709, 0.1684, 0.5624], ["C", 0.8328, 0.4992, 0.5638], ["C", 0.001, 0.8346, 0.5605], ["C", 0.0048, 0.3397, 0.5613], ["Si", 0.1666, 0.6663, 0.5211], ["Si", 0.3349, 0.0004, 0.5218], ["Si", 0.1678, 0.167, 0.5211], ["Si", 0.3337, 0.5008, 0.5219], ["Si", 0.4992, 0.8327, 0.5215], ["Si", 0.5005, 0.3342, 0.5217], ["Si", 0.6672, 0.6668, 0.5206], ["Si", 0.8333, 0.0005, 0.5209], ["Si", 0.6674, 0.1668, 0.522], ["Si", 0.8328, 0.4992, 0.5223], ["Si", 0.9996, 0.8333, 0.5211], ["Si", 0.0008, 0.335, 0.5216], ["C", 0.1667, 0.5, 0.5083], ["C", 0.3333, 0.8333, 0.5083], ["C", 0.1667, 1.0, 0.5083], ["C", 0.3333, 0.3333, 0.5083], ["C", 0.5, 0.6667, 0.5083], ["C", 0.5, 0.1667, 0.5083], ["C", 0.6667, 0.5, 0.5083], ["C", 0.8333, 0.8333, 0.5083], ["C", 0.6667, 1.0, 0.5083], ["C", 0.8333, 0.3333, 0.5083], ["C", 0.0, 0.6667, 0.5083], ["C", 0.0, 0.1667, 0.5083], ["Si", 0.1667, 0.5, 0.4686], ["Si", 0.3333, 0.8333, 0.4686], ["Si", 0.1667, 1.0, 0.4686], ["Si", 0.3333, 0.3333, 0.4686], ["Si", 0.5, 0.6667, 0.4686], ["Si", 0.5, 0.1667, 0.4686], ["Si", 0.6667, 0.5, 0.4686], ["Si", 0.8333, 0.8333, 0.4686], ["Si", 0.6667, 1.0, 0.4686], ["Si", 0.8333, 0.3333, 0.4686], ["Si", 0.0, 0.6667, 0.4686], ["Si", 0.0, 0.1667, 0.4686], ["C", 0.1667, 0.6667, 0.4554], ["C", 0.3333, 0.0, 0.4554], ["C", 0.1667, 0.1667, 0.4554], ["C", 0.3333, 0.5, 0.4554], ["C", 0.5, 0.8333, 0.4554], ["C", 0.5, 0.3333, 0.4554], ["C", 0.6667, 0.6667, 0.4554], ["C", 0.8333, 0.0, 0.4554], ["C", 0.6667, 0.1667, 0.4554], ["C", 0.8333, 0.5, 0.4554], ["C", 0.0, 0.8333, 0.4554], ["C", 0.0, 0.3333, 0.4554], ["Si", 0.1667, 0.6667, 0.4159], ["Si", 0.3333, 0.0, 0.4159], ["Si", 0.1667, 0.1667, 0.4159], ["Si", 0.3333, 0.5, 0.4159], ["Si", 0.5, 0.8333, 0.4159], ["Si", 0.5, 0.3333, 0.4159], ["Si", 0.6667, 0.6667, 0.4159], ["Si", 0.8333, 0.0, 0.4159], ["Si", 0.6667, 0.1667, 0.4159], ["Si", 0.8333, 0.5, 0.4159], ["Si", 0.0, 0.8333, 0.4159], ["Si", 0.0, 0.3333, 0.4159], ["C", 1.0, 0.5, 0.4028], ["C", 0.1667, 0.8333, 0.4028], ["C", 0.0, 0.0, 0.4028], ["C", 0.1667, 0.3333, 0.4028], ["C", 0.3333, 0.6667, 0.4028], ["C", 0.3333, 0.1667, 0.4028], ["C", 0.5, 0.5, 0.4028], ["C", 0.6667, 0.8333, 0.4028], ["C", 0.5, 1.0, 0.4028], ["C", 0.6667, 0.3333, 0.4028], ["C", 0.8333, 0.6667, 0.4028], ["C", 0.8333, 0.1667, 0.4028], ["Si", 1.0, 0.5, 0.3631], ["Si", 0.1667, 0.8333, 0.3631], ["Si", 0.0, 0.0, 0.3631], ["Si", 0.1667, 0.3333, 0.3631], ["Si", 0.3333, 0.6667, 0.3631], ["Si", 0.3333, 0.1667, 0.3631], ["Si", 0.5, 0.5, 0.3631], ["Si", 0.6667, 0.8333, 0.3631], ["Si", 0.5, 1.0, 0.3631], ["Si", 0.6667, 0.3333, 0.3631], ["Si", 0.8333, 0.6667, 0.3631], ["Si", 0.8333, 0.1667, 0.3631], ["C", 0.1667, 0.6667, 0.3499], ["C", 0.3333, 0.0, 0.3499], ["C", 0.1667, 0.1667, 0.3499], ["C", 0.3333, 0.5, 0.3499], ["C", 0.5, 0.8333, 0.3499], ["C", 0.5, 0.3333, 0.3499], ["C", 0.6667, 0.6667, 0.3499], ["C", 0.8333, 0.0, 0.3499], ["C", 0.6667, 0.1667, 0.3499], ["C", 0.8333, 0.5, 0.3499], ["C", 0.0, 0.8333, 0.3499], ["C", 0.0, 0.3333, 0.3499], ["H", 0.1667, 0.6667, 0.3275], ["H", 0.3333, 0.0, 0.3275], ["H", 0.1667, 0.1667, 0.3275], ["H", 0.3333, 0.5, 0.3275], ["H", 0.5, 0.8333, 0.3275], ["H", 0.5, 0.3333, 0.3275], ["H", 0.6667, 0.6667, 0.3275], ["H", 0.8333, 0.0, 0.3275], ["H", 0.6667, 0.1667, 0.3275], ["H", 0.8333, 0.5, 0.3275], ["H", 0.0, 0.8333, 0.3275], ["H", 0.0, 0.3333, 0.3275], ["Si", 0.9968, 0.4965, 0.9996], ["Si", 0.1667, 0.8311, 0.0013], ["Si", 0.9988, 0.0042, 0.9984], ["Si", 0.1641, 0.3336, 0.9983], ["Si", 0.3246, 0.6592, 0.9989], ["Si", 0.3294, 0.1626, 0.9998], ["Si", 0.4974, 0.4985, 0.0005], ["Si", 0.6605, 0.8241, 0.9988], ["Si", 0.4953, 0.9983, 0.0025], ["Si", 0.6644, 0.3334, 0.0012], ["Si", 0.8357, 0.6667, 0.0005], ["Si", 0.8278, 0.1636, 0.0017], ["C", 0.1622, 0.6638, 0.0137], ["C", 0.3314, 0.999, 0.0145], ["C", 0.1654, 0.1667, 0.0121], ["C", 0.3314, 0.4976, 0.0133], ["C", 0.4965, 0.8304, 0.0117], ["C", 0.4961, 0.3306, 0.0125], ["C", 0.6666, 0.6642, 0.0133], ["C", 0.8282, 0.9949, 0.0119], ["C", 0.662, 0.1651, 0.0146], ["C", 0.8311, 0.4986, 0.0132], ["C", 0.0006, 0.8367, 0.0123], ["C", 0.9962, 0.3294, 0.0133], ["Si", 0.1657, 0.6657, 0.0527], ["Si", 0.333, 0.9999, 0.0534], ["Si", 0.1665, 0.1669, 0.0521], ["Si", 0.3325, 0.4993, 0.0524], ["Si", 0.4993, 0.8324, 0.0523], ["Si", 0.4988, 0.3328, 0.0526], ["Si", 0.6667, 0.6664, 0.0527], ["Si", 0.8325, 0.9985, 0.0522], ["Si", 0.6658, 0.1665, 0.0535], ["Si", 0.8331, 0.4997, 0.0527], ["Si", 0.0002, 0.8344, 0.0524], ["Si", 0.9998, 0.3328, 0.0525], ["C", 0.1667, 0.5, 0.0658], ["C", 0.3333, 0.8333, 0.0658], ["C", 0.1667, 1.0, 0.0658], ["C", 0.3333, 0.3333, 0.0658], ["C", 0.5, 0.6667, 0.0658], ["C", 0.5, 0.1667, 0.0658], ["C", 0.6667, 0.5, 0.0658], ["C", 0.8333, 0.8333, 0.0658], ["C", 0.6667, 1.0, 0.0658], ["C", 0.8333, 0.3333, 0.0658], ["C", 0.0, 0.6667, 0.0658], ["C", 0.0, 0.1667, 0.0658], ["Si", 0.1667, 0.5, 0.1055], ["Si", 0.3333, 0.8333, 0.1055], ["Si", 0.1667, 1.0, 0.1055], ["Si", 0.3333, 0.3333, 0.1055], ["Si", 0.5, 0.6667, 0.1055], ["Si", 0.5, 0.1667, 0.1055], ["Si", 0.6667, 0.5, 0.1055], ["Si", 0.8333, 0.8333, 0.1055], ["Si", 0.6667, 1.0, 0.1055], ["Si", 0.8333, 0.3333, 0.1055], ["Si", 0.0, 0.6667, 0.1055], ["Si", 0.0, 0.1667, 0.1055], ["C", 0.1667, 0.6667, 0.1187], ["C", 0.3333, 0.0, 0.1187], ["C", 0.1667, 0.1667, 0.1187], ["C", 0.3333, 0.5, 0.1187], ["C", 0.5, 0.8333, 0.1187], ["C", 0.5, 0.3333, 0.1187], ["C", 0.6667, 0.6667, 0.1187], ["C", 0.8333, 0.0, 0.1187], ["C", 0.6667, 0.1667, 0.1187], ["C", 0.8333, 0.5, 0.1187], ["C", 0.0, 0.8333, 0.1187], ["C", 0.0, 0.3333, 0.1187], ["Si", 0.1667, 0.6667, 0.1583], ["Si", 0.3333, 0.0, 0.1583], ["Si", 0.1667, 0.1667, 0.1583], ["Si", 0.3333, 0.5, 0.1583], ["Si", 0.5, 0.8333, 0.1583], ["Si", 0.5, 0.3333, 0.1583], ["Si", 0.6667, 0.6667, 0.1583], ["Si", 0.8333, 0.0, 0.1583], ["Si", 0.6667, 0.1667, 0.1583], ["Si", 0.8333, 0.5, 0.1583], ["Si", 0.0, 0.8333, 0.1583], ["Si", 0.0, 0.3333, 0.1583], ["C", 1.0, 0.5, 0.1713], ["C", 0.1667, 0.8333, 0.1713], ["C", 0.0, 0.0, 0.1713], ["C", 0.1667, 0.3333, 0.1713], ["C", 0.3333, 0.6667, 0.1713], ["C", 0.3333, 0.1667, 0.1713], ["C", 0.5, 0.5, 0.1713], ["C", 0.6667, 0.8333, 0.1713], ["C", 0.5, 1.0, 0.1713], ["C", 0.6667, 0.3333, 0.1713], ["C", 0.8333, 0.6667, 0.1713], ["C", 0.8333, 0.1667, 0.1713], ["Si", 1.0, 0.5, 0.211], ["Si", 0.1667, 0.8333, 0.211], ["Si", 0.0, 0.0, 0.211], ["Si", 0.1667, 0.3333, 0.211], ["Si", 0.3333, 0.6667, 0.211], ["Si", 0.3333, 0.1667, 0.211], ["Si", 0.5, 0.5, 0.211], ["Si", 0.6667, 0.8333, 0.211], ["Si", 0.5, 1.0, 0.211], ["Si", 0.6667, 0.3333, 0.211], ["Si", 0.8333, 0.6667, 0.211], ["Si", 0.8333, 0.1667, 0.211], ["C", 0.1667, 0.6667, 0.2242], ["C", 0.3333, 0.0, 0.2242], ["C", 0.1667, 0.1667, 0.2242], ["C", 0.3333, 0.5, 0.2242], ["C", 0.5, 0.8333, 0.2242], ["C", 0.5, 0.3333, 0.2242], ["C", 0.6667, 0.6667, 0.2242], ["C", 0.8333, 0.0, 0.2242], ["C", 0.6667, 0.1667, 0.2242], ["C", 0.8333, 0.5, 0.2242], ["C", 0.0, 0.8333, 0.2242], ["C", 0.0, 0.3333, 0.2242], ["H", 0.1667, 0.6667, 0.2466], ["H", 0.3333, 0.0, 0.2466], ["H", 0.1667, 0.1667, 0.2466], ["H", 0.3333, 0.5, 0.2466], ["H", 0.5, 0.8333, 0.2466], ["H", 0.5, 0.3333, 0.2466], ["H", 0.6667, 0.6667, 0.2466], ["H", 0.8333, 0.0, 0.2466], ["H", 0.6667, 0.1667, 0.2466], ["H", 0.8333, 0.5, 0.2466], ["H", 0.0, 0.8333, 0.2466], ["H", 0.0, 0.3333, 0.2466], ["Si", 0.6772, 0.6849, 0.6203], ["O", 0.957, 0.5047, 0.7577], ["Si", 0.3174, 0.9935, 0.9508], ["O", 0.6391, 0.4905, 0.7522], ["O", 0.52, 0.856, 0.6578], ["O", 0.1828, 0.4773, 0.7705], ["O", 0.7912, 0.7825, 0.7957], ["O", 0.1083, 0.1362, 0.9108], ["O", 0.4548, 0.6229, 0.9228], ["O", 0.9949, 0.3461, 0.9061], ["O", 0.6982, 0.643, 0.9247], ["O", 0.0243, 0.1493, 0.6525], ["Sc", 0.1281, 0.7617, 0.9011], ["O", 0.1086, 0.6554, 0.86], ["O", 0.4619, 0.0924, 0.6489], ["Si", 0.9295, 0.2742, 0.8771], ["Si", 0.138, 0.8335, 0.678], ["Sc", 0.2787, 0.7179, 0.8367], ["O", 0.4098, 0.561, 0.6672], ["Si", 0.5763, 0.6422, 0.9452], ["O", 0.1583, 0.8197, 0.6062], ["O", 0.951, 0.9679, 0.7517], ["O", 0.2675, 0.3893, 0.8823], ["O", 0.489, 0.2501, 0.7798], ["O", 0.6745, 0.7141, 0.653], ["Sc", 0.658, 0.6495, 0.831], ["O", 0.6311, 0.3009, 0.6105], ["Si", 0.1716, 0.6937, 0.6227], ["O", 0.1192, 0.6405, 0.8033], ["O", 0.6612, 0.3135, 0.9665], ["O", 0.112, 0.2073, 0.7926], ["O", 0.9298, 0.3145, 0.7927], ["Si", 0.2113, 0.9936, 0.8506], ["Si", 0.6153, 0.8658, 0.7272], ["O", 0.1954, 0.8508, 0.9672], ["O", 0.322, 0.9403, 0.8446], ["Si", 0.8322, 0.3622, 0.7742], ["O", 0.7771, 0.477, 0.6534], ["O", 0.7891, 0.1503, 0.9678], ["O", 0.551, 0.4988, 0.8045], ["Si", 0.8772, 0.5323, 0.6813], ["O", 0.7758, 0.4774, 0.7089], ["O", 0.0767, 0.9337, 0.8254], ["O", 0.5247, 0.2462, 0.724], ["Si", 0.863, 0.6913, 0.9332], ["O", 0.7612, 0.1072, 0.8773], ["O", 0.9749, 0.7087, 0.6848], ["Si", 0.123, 0.5914, 0.7707], ["O", 0.0157, 0.1925, 0.8632], ["O", 0.5475, 0.8909, 0.907], ["O", 0.7196, 0.1374, 0.6524], ["Si", 0.4139, 0.4119, 0.6746], ["O", 0.1574, 0.3392, 0.9648], ["Sc", 0.9523, 0.5312, 0.8335], ["O", 0.6439, 0.7919, 0.9644], ["O", 0.9993, 0.0276, 0.9643], ["Si", 0.9325, 0.0769, 0.7312], ["O", 0.2393, 0.8757, 0.7058], ["Si", 0.6618, 0.1728, 0.955], ["Si", 0.3278, 0.8686, 0.7325], ["Si", 0.9474, 0.8266, 0.8488], ["O", 0.2943, 0.9632, 0.9186], ["O", 0.2817, 0.5304, 0.833], ["O", 0.5098, 0.5052, 0.9662], ["O", 0.3268, 0.1369, 0.9653], ["Si", 0.0651, 0.3067, 0.776], ["O", 0.1551, 0.3095, 0.6079], ["Si", 0.6049, 0.423, 0.7837], ["O", 0.6074, 0.8171, 0.7603], ["O", 0.6093, 0.7595, 0.7024], ["O", 0.027, 0.5324, 0.6111], ["O", 0.2451, 0.1504, 0.8616], ["Si", 0.4799, 0.2306, 0.6309], ["O", 0.9639, 0.8619, 0.9239], ["Si", 0.1149, 0.1182, 0.6766], ["O", 0.4691, 0.8695, 0.7209], ["Si", 0.5485, 0.7277, 0.6704], ["O", 0.0743, 0.8822, 0.8728], ["O", 0.6751, 0.8237, 0.606], ["O", 0.3062, 0.6789, 0.6092], ["O", 0.5299, 0.9875, 0.6091], ["O", 0.828, 0.8754, 0.8528], ["O", 0.5339, 0.5391, 0.6077], ["Sc", 0.137, 0.4826, 0.9416], ["O", 0.7624, 0.0192, 0.7244], ["Sc", 0.9938, 0.9963, 0.7903], ["O", 0.5918, 0.8196, 0.8191], ["O", 0.6977, 0.2234, 0.7589], ["Sc", 0.8495, 0.3454, 0.6432], ["O", 0.2502, 0.6821, 0.9151], ["O", 0.2584, 0.2732, 0.6819], ["O", 0.7579, 0.4285, 0.7959], ["Si", 0.5625, 0.0145, 0.6433], ["O", 0.5196, 0.4619, 0.7014], ["O", 0.9962, 0.491, 0.9661], ["Si", 0.3638, 0.5235, 0.8606], ["O", 0.8187, 0.6816, 0.6081], ["O", 0.8266, 0.0117, 0.9218], ["Sc", 0.7592, 0.0041, 0.8394], ["Si", 0.9777, 0.0174, 0.9307], ["O", 0.8776, 0.1807, 0.6083], ["O", 0.3467, 0.1747, 0.6083], ["Si", 0.5248, 0.1747, 0.7538], ["Si", 0.4122, 0.7266, 0.9062], ["O", 0.1907, 0.7525, 0.6544], ["O", 0.8574, 0.6569, 0.842], ["O", 0.0029, 0.0171, 0.6061], ["O", 0.9998, 0.2368, 0.7452], ["O", 0.4937, 0.0256, 0.9651], ["Si", 0.7021, 0.0358, 0.9084], ["O", 0.9415, 0.6205, 0.9165], ["O", 0.0138, 0.0776, 0.7031], ["O", 0.4761, 0.3512, 0.6502], ["O", 0.3078, 0.6429, 0.966], ["O", 0.2246, 0.7306, 0.7517], ["Si", 0.6907, 0.8535, 0.7899], ["Si", 0.6173, 0.4228, 0.7208], ["O", 0.5229, 0.5468, 0.8602], ["O", 0.669, 0.1558, 0.9222], ["O", 0.1425, 0.9843, 0.6684], ["O", 0.9673, 0.448, 0.6759], ["O", 0.8891, 0.3487, 0.8524], ["Si", 0.0152, 0.1615, 0.6199], ["Si", 0.1608, 0.2163, 0.8804], ["O", 0.3969, 0.0082, 0.7535], ["O", 0.8106, 0.0248, 0.7984], ["O", 0.3942, 0.6868, 0.8729], ["O", 0.8537, 0.6723, 0.9668]]}, "definitions": "The barrier for holes is the channel's valence edge less the insulator's, and that for electrons is the insulator's conduction edge less the channel's. By our own rule, the glass's valence edge passes over one filled level for every 20 anions, which in oxides usually puts it 0.2 to 0.7 eV under the highest, and with nitrogen can put it further. Its conduction edge passes over up to as many empty levels that are spread over fewer than ten atoms.", "run_times": ["r²SCAN and HSE06 on the channel's crystal (8 atoms): 8 s on 16 vCPUs (Intel Xeon).", "melt, quench and vibrations of the glass with PET-MAD, 6 runs (116 atoms): 1,742 to 3,213 s each on 4 vCPUs (AMD EPYC, Intel Xeon).", "r²SCAN relaxation of the glass in the DFT code, 6 runs (116 atoms): 104 to 599 s each on 16 vCPUs (AMD EPYC, Intel Xeon).", "levels of the glass in the DFT code, once with HSE06 and twice with dielectric-dependent PBE0, 6 runs (116 atoms): 260 to 508 s each on 16 vCPUs (AMD EPYC, Intel Xeon).", "melt and quench of the insulator on the channel with PET-MAD, 10 runs (296 atoms): 792 to 1,860 s each on 16 vCPUs (AMD EPYC, Intel Xeon).", "r²SCAN relaxation of the stack in the DFT code, 10 runs (392 atoms): 234 to 524 s each on 16 vCPUs (AMD EPYC, Intel Xeon)."]}